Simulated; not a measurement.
{"formula": "La5Pb3P", "space_group": "P6_3/mcm", "property": "electric field gradients and quadrupole couplings", "method": {"name": "r²SCAN", "program": "dft", "known_error": "In our tests on 74 crystals, 83 quadrupole couplings of various elements lay typically 10% from the measured ones, and within 25% four times in five, though small ones can be far off."}, "notes": ["The gradients are for atoms at rest. Vzz is the tensor's principal value of largest size. A coupling is the size of eQVzz/h, for the isotope's tabulated quadrupole moment Q (Stone, IAEA, INDC(NDS)-0833, 2021). A site's number counts its element's sites in the structure's order.", "Spin–orbit coupling is left out, which can move the gradients at and beside Pb. In our tests it moved some heavy elements' by next to nothing, and Bi's in Bi₂Se₃ by over half.", "We haven't compared a gradient at Pb with measurement, so the known error doesn't cover it."], "caution": "Some of these results are doubtful; see the notes after them.", "structure": {"cell": {"a": 9.646, "c": 7.359}, "sites": [["La", "4d", "1/3", "2/3", 0], ["La", "6g", 0.2368, 0, 0.25], ["Pb", "6g", 0.5979, 0, 0.25], ["P", "2b", 0, 0, 0]], "relaxed_in": "r²SCAN", "starting_structure": "a calculated one from the Materials Project"}, "values": {"sites": {"La1": {"Vzz_1e21_V_per_m2": 0.57, "asymmetry": 0.0, "Vzz_axis": "along c (towards a neighbouring La)", "isotope": "139La", "quadrupole_coupling_size_MHz": 2.84, "highest_NQR_line_MHz": 0.61}, "La2": {"Vzz_1e21_V_per_m2": -8.42, "asymmetry": 0.22, "Vzz_axis": "at right angles to c", "isotope": "139La", "quadrupole_coupling_size_MHz": 41.9, "highest_NQR_line_MHz": 8.94}, "Pb": {"Vzz_1e21_V_per_m2": 24.1, "asymmetry": 0.07}, "P": {"Vzz_1e21_V_per_m2": -0.91, "asymmetry": 0.0}}}, "ground_state": {"method": "r²SCAN", "program": "dft", "energy_above_hull_meV_per_atom": 0, "magnetic_order": "none"}, "notes_on_the_results": {"notes": ["At Pb and P, a coarser mesh of k-points may change the gradient by up to a quarter, or by 0.04 × 10²¹ V/m² where it is small.", "The remaining notes are on the crystal's structure and ground state.", "The ground state's bands, in r²SCAN, touch or overlap only slightly, and that functional can close a real gap.", "Spin–orbit coupling takes the ground state's density of states at the Fermi level from 0.16 to 0.19 per eV per atom."]}, "run_times": {"this_property": ["r²SCAN single point with electric field gradients, 2 runs (18 atoms): 13 s (175 k-points) and 25 s (441 k-points) on 16 vCPUs (AMD EPYC)."]}}